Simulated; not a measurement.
{"formula": "LaGaGe", "space_group": "P3m1", "property": "plasma frequency and Fermi velocity", "method": {"name": "r²SCAN", "program": "The DFT code and BoltzTraP2 26.3.1", "known_error": "In our tests on 28 metals, its plasma frequencies missed the measured ones by 13% in the median and were mostly too high, most of all in the magnets Fe and FeSn, at 1.7 and 2.6 times the measured."}, "notes": ["BoltzTraP2 interpolated the bands from 2206 irreducible k-points. The sums over the Fermi surface are at 300 K, without spin–orbit coupling. The plasma frequency is Drude's, unscreened. All electrons are taken to have one mean free path λ, which isn't calculated. Correlations that make electrons heavier are left out."], "structure": {"cell": {"a": 4.226, "c": 4.604}, "sites": [["La", "1a", 0, 0, 0], ["Ga", "1b", "1/3", "2/3", 0.4145], ["Ge", "1c", "2/3", "1/3", 0.5633]], "relaxed_in": "r²SCAN", "starting_structure": "a calculated one from the Alexandria database"}, "values": {"plasma_frequency_eV": 2.06, "rms_fermi_velocity_1e5_m_per_s": 4.82, "resistivity_times_mean_free_path_1e-16_ohm_m2": 59.4, "lowest_plasma_frequency_eV": 1.79, "highest_plasma_frequency_eV": 2.18, "resistivity_times_mean_free_path_along_best_axis_1e-16_ohm_m2": 55.6, "resistivity_times_mean_free_path_along_worst_axis_1e-16_ohm_m2": 68.9}, "ground_state": {"method": "r²SCAN", "program": "dft", "energy_above_hull_meV_per_atom": 0, "magnetic_order": "none"}, "notes_on_the_results": {"notes": ["The plasma frequency is 2.18 eV in the ab plane and 1.79 along c, with a root mean square of 2.06. On their own k-mesh, these sums have 0.16 states per eV and atom at the Fermi level.", "The resistivity times λ is 55.6 × 10⁻¹⁶ Ω m² in the ab plane and 68.9 along c, with a harmonic mean of 59.4."]}, "run_times": {"this_property": ["r²SCAN single point with band energies, 6 runs (3 atoms, 9×9×9 k-mesh): from 13 s (bands at 131 k-points) to 23 s (bands at 885 k-points) on 4 vCPUs (AMD EPYC), summing to 1.7 min.", "r²SCAN single point with band energies (3 atoms, 9×9×9 k-mesh, bands at 2,206 k-points): 18 s on 16 vCPUs (AMD EPYC).", "BoltzTraP2, band interpolation and Boltzmann transport, 4 runs (3 atoms, 3 bands): from 6 s (131 irreducible k-points) to 26 s (2,206 irreducible k-points) on 4 vCPUs (AMD EPYC), summing to 48 s.", "Together these used 15 vCPU-minutes."]}}